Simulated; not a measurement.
{"formula": "ScMn2", "space_group": "P6_3/mmc", "property": "relaxed structure and ground state", "method": {"name": "optB88-vdW", "program": "VASP 6.6.1", "in_general": "The crystal is relaxed with density functional theory in VASP, a plane-wave PAW code, using optB88-vdW, a nonlocal van der Waals functional, with spin. DFT starts from a learned potential's guess (PET-MAD or PET-OMat) where that lies near the starting structure, and from the starting structure too where the guess goes far. A few collinear magnetic orders are tried wherever a moment survives, and the relaxation keeps the starting symmetry unless such an order lowers it. All this is at 0 K, for perfectly ordered crystals, without zero-point energy, spin–orbit coupling or a Hubbard U. VASP gives the energies, forces and stresses, and our own optimiser moves the atoms and the cell, with the stress corrected for the finite cutoff.", "caveats": ["This functional's exchange is a GGA's, which makes a magnetic insulator's gap far too narrow, or closes it. In our test rev-vdW-DF2 gave NiCl₂ 1.0 eV, where HSE06 gave 4.2."]}, "notes": ["This functional's exchange is a GGA's, which makes a magnetic insulator's gap far too narrow, or closes it. In our test rev-vdW-DF2 gave NiCl₂ 1.0 eV, where HSE06 gave 4.2."], "structure": {"cell": {"a": 4.85, "c": 8.122}, "sites": [["Sc", "4f", "1/3", "2/3", 0.064], ["Mn", "2a", 0, 0, 0], ["Mn", "6h", 0.8287, 0.6574, 0.25]], "relaxed_in": "optB88-vdW", "starting_structure": "a calculated one from the Materials Project", "before_relaxation": {"space_group": "P6_3/mmc", "cell": {"a": 5.342, "c": 8.235}, "sites": [["Sc", "4f", "1/3", "2/3", 0.0659], ["Mn", "2a", 0, 0, 0], ["Mn", "6h", 0.829, 0.658, 0.25]]}}, "values": {"volume_Å3_per_atom": 13.79, "density_g_per_cm3": 6.22, "formation_energy_eV_per_atom": -0.214, "band_gap_eV": 0.0, "magnetic_order": "antiferromagnetic", "net_spin_moment_μB_per_formula_unit": 0.0, "largest_atomic_spin_moment_μB": 1.48}, "notes_on_the_results": {"notes": ["Relaxed ScMn₂: space group P6_3/mmc, 12 atoms in the primitive cell, 13.79 Å³ per atom, 6.22 g/cm³", "Neighbours: Sc has 12 Mn (3 at 2.85, 6 at 2.86 and 3 at 2.89 Å) and 4 Sc (3 at 2.99 and 1 at 3.02 Å). Mn1 has 6 Mn at 2.49 Å and 6 Sc at 2.85 Å [icosahedron]. Mn2 has 6 Mn (2 at 2.36 and 4 at 2.49 Å) and 6 Sc (4 at 2.86 and 2 at 2.89 Å) [icosahedron].", "DFT ends in this structure both from the starting structure and from a learned potential's guess.", "Formation energy: −0.214 eV per atom, from hcp Sc (space group P6_3/mmc) and antiferromagnetic γ-Mn (space group I4/mmm, not its usual form).", "Magnetism: antiferromagnetic, with no net moment. Spins are opposed in all of the Mn1–Mn1 pairs at 4.06 Å and in 2/3 at 4.85 Å. The spins form alternating (102) layers, 2.9 Å apart. The moments within atomic spheres, whose radii are about 0.4 of each atom's shortest bond and so grow with it, are Mn1 ±1.48 μB.", "This is the lowest state found from 44 collinear starts. On one structure close to the final one, rougher runs with fewer k-points give the states these energies in meV per magnetic atom, by the share of pairs that are opposed: this order (all of Mn1–Mn1 at 4.06 Å and 2/3 at 4.85 Å), −38; all of Mn1–Mn1 at 4.06 Å and none at 4.85 Å, −28; parallel (0.7 μB on only 1/4 of the Mn), 0.0; parallel (0.5 μB on only 1/4 of the Mn), 0. With each relaxed and with the full k-points, this state lies 29 meV per magnetic atom below the state without moments. The list leaves out further states, from +1.9 up. The atoms that count as magnetic here are 1/4 of the Mn.", "This order strains the crystal by up to 0.2%, which is averaged out in the structure above.", "Band gap (optB88-vdW): none, so it is a metal. The density of states at the Fermi level, averaged over about 0.1 eV, is 1.02 per eV per atom."]}, "run_times": {"this_calculation": ["VASP, optB88-vdW single point, 42 runs (12 atoms): from 93 s (196 k-points, light settings) to 38 min (144 k-points, spin-polarised, light settings) on 16 vCPUs, summing to 6.2 h.", "VASP, optB88-vdW single point, 11 runs (24 atoms, spin-polarised): from 18 min (96 k-points, light settings) to 2.6 h (72 k-points, light settings) on 32 vCPUs, summing to 15 h.", "The learned potential PET-OMat, finite-difference Hessian to precondition DFT's relaxation, 20 runs: from 9 s (12 atoms) to 14 s (24 atoms) on 4 vCPUs, summing to 3.9 min.", "VASP, optB88-vdW relaxation, 8 runs (12 atoms, spin-polarised): from 7.8 min (75 k-points, 3 steps) to 58 min (48 k-points, 9 steps) on 16 vCPUs, summing to 4.0 h.", "VASP, optB88-vdW relaxation, 12 runs (24 atoms, spin-polarised): from 38 min (60 k-points, 3 steps) to 5.0 h (60 k-points, 17 steps) on 32 vCPUs, summing to 30 h.", "VASP, optB88-vdW single point, with its SCF unconverged (24 atoms, 96 k-points, spin-polarised, light settings): 1.8 h on 32 vCPUs (Intel Xeon).", "VASP, check of an input that wasn't run, unfinished: 2 s on 32 vCPUs (Intel Xeon).", "VASP, optB88-vdW single point with band energies (24 atoms, 160 k-points, bands at 87 k-points, spin-polarised): 78 min on 32 vCPUs (AMD EPYC).", "Together these used 1707 vCPU-hours."]}}